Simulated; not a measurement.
{"formula": "Co5Al4Si", "space_group": "P4/mmm", "property": "phonon spectrum", "method": {"name": "harmonic phonons by finite displacements in r²SCAN", "program": "The DFT code for the forces and phonopy 4.13 for the interpolation, with our own scripts for the force constants and sums", "known_error": "In our tests on crystals that r²SCAN makes magnetic metals, the highest optical frequency at Γ, without any longitudinal shift, was typically 4% from the measured one and at worst 19% (12 crystals), but it gave a stable ferromagnet (hcp Co) a large imaginary mode in two programs."}, "notes": ["The force constants are from frozen waves at 8 distinct wavevectors, on a superlattice that is at least 7 Å across.", "The electrons are smeared by 0.15 eV, which weakens any anomaly that comes from the Fermi surface.", "On a superlattice under 10 Å across the displacements may be off by 5% or more, since it has few of the long waves on which they rest.", "The sums over the modes are given whether or not the crystal survives to each temperature, and leave out anharmonicity, thermal expansion, the electrons' part and the spins' part.", "The k-points can move a metal's low modes far: in our tests a denser mesh raised one by half in one metal, and made a large imaginary one real in another.", "The spectrum is that of this magnetic state, and weak moments that the real metal lacks could hide an instability.", "An instability that the Fermi surface causes between the calculated wavevectors could be missed, as could a weak one to a uniform strain.", "The Debye temperature is that of a Debye spectrum with the same mean frequency, and can lie far from the usual one, which rests on the sound waves.", "The dispersion's lines are in the reciprocal axes of the conventional cell, and run from Γ up to the wave that doubles the primitive cell. A point with * is interpolated, which is least sure for the lowest branches, and can make a real mode imaginary. On a superlattice under 10 Å across, a low mode with * can be off by half or more, as one was in our test of HfVGe.", "The remaining notes are on the crystal's structure and ground state.", "r²SCAN puts the magnetic metals Cr, Fe and Co too low in energy beside many of their compounds, so one that has been made can seem unstable, most of all where that element is among its competing phases.", "r²SCAN can give a metal moments that are too large, or that the real one lacks, and can choose the wrong order."], "caution": "The crystal's structure or ground state is in some doubt; see the notes after the results.", "structure": {"cell": {"a": 2.806, "c": 14.143}, "sites": [["Co", "1a", 0, 0, 0], ["Co", "2g", 0, 0, 0.202], ["Co", "2g", 0, 0, 0.4081], ["Al", "2h", 0.5, 0.5, 0.1015], ["Al", "2h", 0.5, 0.5, 0.3022], ["Si", "1d", 0.5, 0.5, 0.5]], "relaxed_in": "r²SCAN", "starting_structure": "a calculated one from the Alexandria database"}, "values": {"has_imaginary_modes": false, "highest_frequency_cm-1": 422, "optical_frequencies_at_gamma_cm-1": [109, 109, 112, 112, 128, 159, 180, 180, 198, 198, 242, 278, 304, 304, 309, 309, 323, 323, 325, 333, 333, 344, 344, 346, 369, 407, 420], "frequencies_at_zone_boundary_cm-1": {"Z": [56, 56, 58, 58, 73, 81, 151, 151, 158, 158, 193, 203, 203, 225, 281, 302, 302, 314, 314, 320, 320, 329, 335, 335, 344, 344, 349, 374, 402, 422], "X": [158, 193, 198, 201, 202, 205, 205, 212, 226, 230, 230, 233, 238, 246, 268, 286, 291, 295, 299, 301, 302, 343, 345, 382, 391, 394, 401, 405, 409, 419], "R": [162, 193, 195, 201, 205, 205, 207, 210, 215, 226, 234, 238, 246, 251, 255, 286, 291, 295, 299, 302, 317, 319, 361, 376, 392, 395, 396, 409, 409, 415], "M": [197, 197, 210, 222, 222, 222, 222, 242, 244, 244, 250, 255, 259, 259, 275, 289, 317, 320, 355, 363, 363, 363, 383, 383, 387, 387, 398, 398, 405, 405], "A": [197, 197, 201, 216, 216, 231, 231, 239, 239, 242, 245, 255, 260, 260, 275, 293, 302, 336, 346, 363, 363, 366, 384, 384, 386, 386, 398, 398, 405, 405]}, "dispersion_cm-1": {"(ζ, 0, 0)": {"ζ = 0": [0, 0, 0, 109, 109, 112, 112, 128, 159, 180, 180, 198, 198, 242, 278, 304, 304, 309, 309, 323, 323, 325, 333, 333, 344, 344, 346, 369, 407, 420], "ζ = 1/4*": [106, 127, 137, 138, 158, 162, 179, 187, 196, 201, 209, 218, 231, 233, 255, 299, 301, 316, 321, 324, 331, 335, 348, 359, 361, 369, 374, 383, 393, 396], "ζ = 1/2": [158, 193, 198, 201, 202, 205, 205, 212, 226, 230, 230, 233, 238, 246, 268, 286, 291, 295, 299, 301, 302, 343, 345, 382, 391, 394, 401, 405, 409, 419]}, "(ζ, ζ, 0)": {"ζ = 0": [0, 0, 0, 109, 109, 112, 112, 128, 159, 180, 180, 198, 198, 242, 278, 304, 304, 309, 309, 323, 323, 325, 333, 333, 344, 344, 346, 369, 407, 420], "ζ = 1/4": [144, 147, 170, 175, 178, 181, 200, 207, 213, 219, 226, 235, 240, 246, 253, 313, 338, 339, 341, 345, 354, 355, 356, 362, 364, 365, 366, 375, 376, 385], "ζ = 1/2": [197, 197, 210, 222, 222, 222, 222, 242, 244, 244, 250, 255, 259, 259, 275, 289, 317, 320, 355, 363, 363, 363, 383, 383, 387, 387, 398, 398, 405, 405]}, "(0, 0, ζ)": {"ζ = 0": [0, 0, 0, 109, 109, 112, 112, 128, 159, 180, 180, 198, 198, 242, 278, 304, 304, 309, 309, 323, 323, 325, 333, 333, 344, 344, 346, 369, 407, 420], "ζ = 1/4*": [29, 29, 40, 85, 85, 109, 134, 134, 172, 172, 177, 201, 201, 235, 280, 303, 303, 311, 311, 322, 322, 327, 334, 334, 344, 344, 347, 371, 405, 421], "ζ = 1/2": [56, 56, 58, 58, 73, 81, 151, 151, 158, 158, 193, 203, 203, 225, 281, 302, 302, 314, 314, 320, 320, 329, 335, 335, 344, 344, 349, 374, 402, 422]}}, "density_of_states": {"bin_width_cm-1": 25, "percent_of_modes": [0, 0, 0, 1, 2, 3, 5, 8, 13, 14, 4, 2, 10, 11, 11, 13, 3]}, "mean_frequency_cm-1": 279, "mean_frequency_by_element_cm-1": {"Co": 226, "Al": 335, "Si": 319}, "debye_temperature_of_the_mean_frequency_K": 534, "widest_gap_cm-1": 0, "zero_point_energy_meV_per_atom": 51.8, "vibrational_free_energy_meV_per_atom": {"50 K": 52, "100 K": 51, "200 K": 42, "298 K": 25, "600 K": -68, "1000 K": -249}, "vibrational_entropy_J_per_K_mol_atoms": {"50 K": 0.5, "100 K": 3.7, "200 K": 13.0, "298 K": 20.8, "600 K": 36.9, "1000 K": 49.3}, "isochoric_heat_capacity_J_per_K_mol_atoms": {"50 K": 1.7, "100 K": 8.5, "200 K": 17.9, "298 K": 21.3, "600 K": 24.0, "1000 K": 24.6}, "isochoric_specific_heat_at_298_K_J_per_g_K": 0.495, "mean_on_site_force_constant_N_per_m": {"Co": 192, "Al": 185, "Si": 175}, "rms_displacement_along_one_axis_at_298_K_Å": {"Co": 0.06, "Al": 0.061, "Si": 0.064}, "rms_displacement_along_one_axis_at_0_K_Å": {"Co": 0.037, "Al": 0.045, "Si": 0.045}, "rms_displacement_by_axis_at_298_K_Å": {"Co": {"c": 0.061, "perpendicular to c": 0.059}, "Al": {"c": 0.062, "perpendicular to c": 0.061}, "Si": {"c": 0.064, "perpendicular to c": 0.063}}}, "ground_state": {"method": "r²SCAN", "program": "dft", "energy_above_hull_meV_per_atom": 15, "magnetic_order": "ferromagnetic", "kind_of_order_is_decided_in_this_method": false}, "notes_on_the_results": {"notes": ["The zone's boundary is listed only where a wave doubles the cell. The softest mode there has 69% of its kinetic energy on Co and 31% on Al, and moves the atoms mostly perpendicular to c.", "The spectrum has no gap wider than 6 cm⁻¹.", "The forces are those of its calculated ferromagnetic order at 0 K.", "The remaining notes are on the crystal's structure and ground state.", "The magnetic order is undecided, since the lowest states are too close to rank with confidence."]}, "run_times": {"this_property": ["r²SCAN single point (10 atoms, 512 k-points, spin-polarised): 47 s on 4 vCPUs (Intel Xeon Platinum 8488C).", "r²SCAN single point, 44 runs (spin-polarised): from 25 s (10 atoms, 512 k-points) to 12 min (40 atoms, 128 k-points) on 16 vCPUs, summing to 2.6 h.", "phonopy, phonon spectrum and thermal properties from given force constants (10 atoms): 3 s on 4 vCPUs (AMD EPYC).", "phonopy, phonon density of states from given force constants (10 atoms): 2 s on 4 vCPUs (AMD EPYC).", "phonopy, phonon dispersion from given force constants (10 atoms): 2 s on 4 vCPUs (AMD EPYC).", "Together these used 41 vCPU-hours."]}}